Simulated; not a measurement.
{"formula": "Ba2AgIn", "space_group": "P4/mmm", "property": "plasma frequency and Fermi velocity", "method": {"name": "r²SCAN", "program": "The DFT code and BoltzTraP2 26.3.1", "known_error": "In our tests on 28 metals, its plasma frequencies missed the measured ones by 13% in the median and were mostly too high, most of all in the magnets Fe and FeSn, at 1.7 and 2.6 times the measured."}, "notes": ["BoltzTraP2 interpolated the bands from 150 irreducible k-points. The sums over the Fermi surface are at 300 K, without spin–orbit coupling. The plasma frequency is Drude's, unscreened. All electrons are taken to have one mean free path λ, which isn't calculated. Correlations that make electrons heavier are left out."], "values": {"plasma_frequency_eV": 3.32, "rms_fermi_velocity_1e5_m_per_s": 5.2, "resistivity_times_mean_free_path_1e-16_ohm_m2": 24.9, "lowest_plasma_frequency_eV": 3.24, "highest_plasma_frequency_eV": 3.49, "resistivity_times_mean_free_path_along_best_axis_1e-16_ohm_m2": 22.5, "resistivity_times_mean_free_path_along_worst_axis_1e-16_ohm_m2": 26.3}, "structure": {"cell": {"a": 6.019, "c": 4.04}, "sites": [["Ba", "2e", 0, 0.5, 0.5], ["Ag", "1a", 0, 0, 0], ["In", "1c", 0.5, 0.5, 0]], "relaxed_in": "r²SCAN", "starting_structure": "a calculated one from the Alexandria database"}, "ground_state": {"method": "r²SCAN", "program": "dft", "energy_above_hull_meV_per_atom": 51, "magnetic_order": "none"}, "notes_on_the_results": {"notes": ["The plasma frequency is 3.24 eV in the ab plane and 3.49 along c, with a root mean square of 3.32. On their own k-mesh, these sums have 0.57 states per eV and atom at the Fermi level.", "The resistivity times λ is 26.3 × 10⁻¹⁶ Ω m² in the ab plane and 22.5 along c, with a harmonic mean of 24.9.", "The remaining notes are on the crystal's structure and ground state.", "Another structure of this formula, one from Alexandria in space group P2_1/m, lies 20 meV per atom below the crystal."]}, "run_times": {"this_property": ["r²SCAN single point with band energies, 3 runs (4 atoms, 300 k-points): from 19 s (bands at 64 k-points) to 25 s (bands at 320 k-points) on 4 vCPUs (Intel Xeon), summing to 64 s.", "BoltzTraP2, band interpolation and Boltzmann transport, 2 runs (4 atoms, 4 bands): 4 s (64 irreducible k-points) and 4 s (150 irreducible k-points) on 4 vCPUs (AMD EPYC).", "Together these used 4.8 vCPU-minutes."]}}